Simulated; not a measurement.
{"formula": "Na2S2O3", "space_group": "P2_1/c", "property": "point defect", "of": {"defect": "interstitial H"}, "method": {"name": "HSE06 supercell at one k-point, with the atoms held where r²SCAN left them after a search in PBEsol, and corrected for its size", "program": "VASP 6.6.1, with our DFT code for the band gap and the permittivities, and pydefect 0.10.1 for the correction", "known_error": "Hydrogen's levels were 0.09 eV from measured ones on average in eight semiconductors, though in wide gaps it came out deep where a shallow state is also seen; it binds localised holes less deeply than our study in r²SCAN, by up to 2 eV in the widest gaps."}, "notes": ["Charges from +1 to −1 were calculated, in a supercell of 56 atoms whose images lie 10.0 Å apart. There, at one mean-value k-point, away from Γ, VASP relaxed 13 defect structures with PBEsol, and then, with r²SCAN, the best at each charge that the defect held. A relaxation stops, often at its first step in the second functional, once it is predicted to gain under 4 meV more in the first or 8 meV in the second, and that gain is counted. One that runs out of steps may have up to 50 meV left. The size correction (after Kumagai and Oba) uses a static permittivity of 5.3 to 6.7 by axis.", "Only its likeliest places were calculated, so a lower one may have been missed. Only the nearest neighbours are listed, so longer bonds may be left out.", "The remaining notes are on the crystal's structure and ground state.", "The gap in r²SCAN is typically 20 to 30% too narrow, by our tests."], "caution": "Some of these results are doubtful; see the notes after them.", "structure": {"cell": {"a": 8.48, "b": 8.077, "c": 6.4, "beta": 96.81}, "sites": [["Na", "4e", 0.0464, 0.1967, 0.1236], ["Na", "4e", 0.4177, 0.6261, 0.7046], ["S", "4e", 0.2331, 0.5479, 0.2044], ["S", "4e", 0.2883, 0.1047, 0.4753], ["O", "4e", 0.1182, 0.0372, 0.824], ["O", "4e", 0.1634, 0.7041, 0.1163], ["O", "4e", 0.3834, 0.5857, 0.3394]], "relaxed_in": "r²SCAN", "starting_structure": "a measured one from the Crystallography Open Database"}, "values": {"host_band_gap_eV": 5.68, "stable_charges": [1, -1], "transition_levels": [{"charges": "+1/-1", "above_valence_band_eV": 2.65, "below_conduction_band_eV": 3.04}]}, "ground_state": {"method": "r²SCAN", "program": "our DFT code", "energy_above_hull_meV_per_atom": 44, "magnetic_order": "none"}, "notes_on_the_results": {"notes": ["VASP then ran HSE06 on three of the defect's structures and on the perfect cell, with the atoms held. Those are the states that were stable in r²SCAN or might become so, and the hybrid hasn't tested any other charge. The valence-band top is the perfect cell's highest level, moved by r²SCAN's step from its k-point to the true top, and the gap of 5.7 eV is HSE06's by our DFT code.", "As the Fermi level rises through the gap, the defect's charge goes from +1 to −1. (+1/−1) lies 2.65 eV above the valence-band top and 3.04 eV below the conduction-band bottom. It takes more than one electron at once (negative U), and there the charge 0 lies 0.34 eV higher.", "Counting from the valence-band top, the study from r²SCAN's energies, in the same gap, has (+1/0) unsettled at 1.81 eV; (0/−1) at 3.29 eV. That study's energy at a charge of 0 isn't plain r²SCAN's, whose self-interaction tends to spread a carrier. The trapped hole's energy is taken from its orbital, as calculated in the same structure without that carrier.", "At a charge of +1, it has 1 O at 1.05 Å. At a charge of −1, it has 1 S at 1.36 Å, and one S atom has moved 0.8 Å towards it.", "With self-interaction taken out, the study in r²SCAN traps a hole 3.29 eV from the valence-band top, at a charge of 0. Methods can differ by half an eV or more on such a carrier, even on one structure.", "HSE06 often makes so wide a gap too narrow, by a few tenths of an eV or, in the widest, by over 2 eV, so levels may lie further from one edge or both than is given, and one just inside the true gap may be missed."]}, "run_times": {"this_property": ["Our DFT code, r²SCAN single point (28 atoms, 24 k-points): 21 s on 4 vCPUs (Intel Xeon).", "Our DFT code, HSE06 single point with band energies (28 atoms, 12 k-points, bands at 2 k-points): 82 s on 16 vCPUs (Intel Xeon).", "Our DFT code, r²SCAN single point with band energies (28 atoms, 54 k-points, bands at 4 k-points): 9 s on 16 vCPUs (Intel Xeon).", "Our DFT code, r²SCAN DFPT Γ-point phonons, permittivity and Born charges with their ground state (28 atoms, 24 k-points, further k-points of its own for the field's response): 1.9 min on 16 vCPUs (Intel Xeon).", "pydefect, finite-size charge corrections, 26 runs: 2 to 3 s each on 4 vCPUs, summing to 55 s.", "Its runs, timed or not, include those on the perfect crystal, and the semilocal search for the defect's structures."]}}